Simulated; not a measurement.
{"formula": "Cu2HgGeTe2Se2", "space_group": "C2", "property": "point defect", "of": {"defect": "Sb on Ge's site"}, "method": {"name": "HSE06 supercell at one k-point, with the atoms held where r²SCAN+rVV10 left them after a search in PBEsol, and corrected for its size", "program": "VASP 6.6.1, with our DFT code for the band gap and the permittivities, and pydefect 0.10.1 for the correction", "known_error": "Twenty donors' levels were 0.13 eV from measured ones on average, but the eight deeper than 0.1 eV were 0.3 off and the worst 1.2; those tests had no host whose gap r²SCAN closes."}, "notes": ["Charges from +1 to −1 were calculated, in a supercell of 48 atoms whose images lie 11.1 Å apart. There, at one mean-value k-point, away from Γ, VASP relaxed eleven defect structures with PBEsol, and then, with r²SCAN+rVV10, the best at each charge that the defect held. A relaxation stops, often at its first step in the second functional, once it is predicted to gain under 4 meV more in the first or 8 meV in the second, and that gain is counted. One that runs out of steps may have up to 50 meV left. The size correction (after Kumagai and Oba) uses a static permittivity of 16.2 to 19.0 by axis, from our DFT code's perturbation theory with r²SCAN. That functional gives this crystal next to no gap, so the permittivity is a rough one, from a coarse k-mesh that avoids the points of high symmetry.", "A shallow level's depth isn't the hybrid's own, since the model takes its mass and permittivity from the study in r²SCAN.", "The remaining notes are on the crystal's structure and ground state.", "r²SCAN+rVV10 puts Cu's and Ag's filled d levels too high, so such a compound's gap is typically 0.6 to 1.1 eV too narrow, and can close."], "caution": "Some of these results are doubtful; see the notes after them.", "structure": {"cell": {"a": 12.838, "b": 5.965, "c": 5.95, "beta": 116.75}, "sites": [["Cu", "4c", 0.2498, 0, 0.2773], ["Hg", "2a", 0, 0.5035, 0], ["Ge", "2b", 0, 0.0315, 0.5], ["Te", "4c", 0.1416, 0.7773, 0.8699], ["Se", "4c", 0.134, 0.2424, 0.3976]], "relaxed_in": "r²SCAN+rVV10", "starting_structure": "a calculated one from the Open Quantum Materials Database"}, "values": {"host_band_gap_eV": 0.42, "stable_charges": [1, 0], "transition_levels": [{"charges": "+1/0", "above_valence_band_eV": 0.42, "below_conduction_band_eV": 0.0, "kind": "shallow donor"}]}, "ground_state": {"method": "r²SCAN+rVV10", "program": "our DFT code", "energy_above_hull_meV_per_atom": 20, "magnetic_order": "none"}, "notes_on_the_results": {"notes": ["VASP then ran HSE06 on three of the defect's structures and on the perfect cell, with the atoms held. Those are the states that were stable in r²SCAN or might become so, and the hybrid hasn't tested any other charge. The valence-band top is the perfect cell's highest level, moved by r²SCAN's step from its k-point to the true top, and the gap of 0.4 eV is HSE06's by our DFT code. Spin–orbit coupling is left out, and may narrow that gap by up to a few tenths of an eV.", "As the Fermi level rises through the gap, the defect's charge goes from +1 to 0. (+1/0) is shallow: no deeper state of its electron was found, and a hydrogen-like model with a calculated band mass of 0.095 free-electron masses binds it by under 0.01 eV. No negative state was found to be stable in the gap (though the crossing (+1/−1) lies only 0.19 eV inside the conduction band).", "Counting from the valence-band top, the study from r²SCAN+rVV10's energies, in the same gap, has (+1/0) shallow, under 0.01 eV from the conduction-band bottom by a hydrogen-like model.", "At a charge of +1, it has 2 Se at 2.62 Å and 2 Te at 2.81 Å, where Ge had 2 Se at 2.42 Å and 2 Te at 2.62 Å.", "With so narrow a gap in r²SCAN the bands are far from parabolic, so the band mass is rough, and so is a shallow level's depth. Only the nearest neighbours are listed, so longer bonds may be left out.", "In r²SCAN+rVV10 the crystal's bands meet or nearly do, so its step to the valence-band top is rough."]}, "run_times": {"this_property": ["Our DFT code, r²SCAN single point (8 atoms, 48 k-points): 11 s on 4 vCPUs (AMD EPYC).", "Our DFT code, r²SCAN single point (8 atoms, 432 k-points): 17 s on 16 vCPUs (AMD EPYC).", "Our DFT code, r²SCAN single point with band energies (8 atoms, 216 k-points, bands at 282 k-points): 35 s on 16 vCPUs (AMD EPYC).", "Our DFT code, r²SCAN single point with band energies, 3 runs (8 atoms): from 13 s (5×5×5 k-mesh, bands at 4 k-points) to 29 s (216 k-points, bands at 15 k-points) on 4 vCPUs (AMD EPYC), summing to 69 s.", "Our DFT code, HSE06 single point with band energies, 2 runs (8 atoms, 75 k-points): 2.3 min (bands at 2 k-points) and 2.4 min (bands at 5 k-points) on 16 vCPUs (AMD EPYC).", "Our DFT code, HSE06 single point (8 atoms, 75 k-points): 1.8 min on 16 vCPUs (AMD EPYC).", "Our DFT code, r²SCAN DFPT permittivity and Born charges with their ground state (8 atoms, 42 k-points): 3.1 min on 16 vCPUs (AMD EPYC).", "Our DFT code, r²SCAN DFPT Γ-point phonons with their ground state (8 atoms, 42 k-points): 14 min on 16 vCPUs (AMD EPYC).", "pydefect, finite-size charge corrections, 12 runs: 2 to 6 s each on 4 vCPUs, summing to 36 s.", "Its runs, timed or not, include those on the perfect crystal, and the semilocal search for the defect's structures."]}}